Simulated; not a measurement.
{"formula": "CeAs2O6F2", "space_group": "P-3m1", "property": "spin–orbit splittings at the band edges", "method": {"name": "r²SCAN with spin–orbit coupling", "program": "dft", "known_error": "In our tests on 11 semiconductors with no atom heavier than tellurium, r²SCAN's split-off energies were typically 5% under the measured ones (in Carrier and Wei, arXiv:cond-mat/0403409), while its gaps are usually too narrow, and its spin splittings have had only one test against measurement (Sakano et al., arXiv:1205.3005)."}, "notes": ["The bands, and so the gap, were made self-consistent with spin–orbit coupling, with no atom moved.", "The crystal has an inversion, which with time reversal keeps every level twofold, so no band's spins are split.", "The remaining notes are on the crystal's structure and ground state.", "The gap in r²SCAN+rVV10 is typically 20 to 30% too narrow, by our tests."], "caution": "The crystal's structure or ground state is in some doubt; see the notes after the results.", "structure": {"cell": {"a": 6.018, "c": 5.099}, "sites": [["Ce", "1a", 0, 0, 0], ["As", "2d", "1/3", "2/3", 0.3157], ["O", "6i", 0.1788, 0.8212, 0.2383], ["F", "2d", "1/3", "2/3", 0.6518]], "relaxed_in": "r²SCAN+rVV10", "starting_structure": "a calculated one, made by putting other elements into a structure from the Materials Project or the Crystallography Open Database and relaxing it with the learned potential PET-OMat"}, "values": {"r²SCAN_gap_without_the_coupling_eV": 1.96, "r²SCAN_gap_with_the_coupling_eV": 1.87, "valence_top_at": "Γ", "conduction_bottom_at": "A", "valence_spin_splitting_meV": 0, "valence_spin_splitting_coefficient_α_eV_Å": 0, "conduction_spin_splitting_meV": 0, "conduction_spin_splitting_coefficient_α_eV_Å": 0}, "ground_state": {"method": "r²SCAN+rVV10", "program": "dft", "energy_above_hull_meV_per_atom": 60, "magnetic_order": "none"}, "notes_on_the_results": {"notes": ["Without the coupling, neither edge is a threefold level that lies clear of the other bands, so no split-off energy is given.", "The remaining notes are on the crystal's structure and ground state.", "The crystal's relaxation moved far from the starting structure."]}, "run_times": {"this_property": ["r²SCAN single point, 2 runs (11 atoms): 14 s (252 k-points) and 15 s (80 k-points) on 4 vCPUs (Intel Xeon).", "r²SCAN single point with band energies, 2 runs (11 atoms, 80 k-points): 10 s (bands at 6 k-points) and 19 s (bands at 52 k-points) on 4 vCPUs (Intel Xeon).", "r²SCAN+SOC single point with band energies (11 atoms, 80 k-points, with a search for the band edges over many further k-points): 9 s on 16 vCPUs (Intel Xeon).", "Together these used 6.3 vCPU-minutes."]}}